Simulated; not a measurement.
{"material": "amorphous Sr₀.₈Al₀.₂O₀.₈N₀.₂ on 4H-SiC", "family": "amorphous insulators on GaN and silicon carbide", "design": {"channel": "4H-SiC", "host": "Sr", "guest": "Al", "share": 0.2, "nitrogen": 0.2}, "what": "one periodic stack of amorphous Sr₀.₈Al₀.₂O₀.₈N₀.₂ and 4H-SiC(0001), with two interfaces", "formula": "Al10Sr40C120H24N12O49Si120", "method": "Quenched from the melt with the learned potential PET-MAD, and partly relaxed in r²SCAN with the channel's inner planes held. The barriers use this stack's line-up, HSE06 edges for the channel, and dielectric-dependent PBE0 edges for the vibrating glass. The channel is two mirrored halves, whose backs are capped with hydrogen and face each other across a gap.", "check_against_measurements": {"summary": "Barriers for holes were compared with 18 photoemission values from three groups, mostly of simple oxides on GaN. A change of insulator within one group's values was 0.63 eV off, against 1.03 eV for predicting no change, but among the metal oxides alone it was hardly better than predicting no change. Barriers for electrons failed the same check (1.6 eV off, no better than no change), and oxynitrides, the interface's own dipole and the other properties are unchecked.", "properties": {"barrier for holes": {"bar": "missed, with an error in a change of 0.63 eV, where 0.5 was allowed and predicting no change gives 1.03", "least_change_taken_as_resolved": "0.65 eV"}}, "failed": {"barrier for electrons": "an error in a change of 1.63 eV, against a bar of 0.50 and 1.60 for predicting no change"}}, "known_limit": "Against 12 measured cases on GaN and SiC, ten of this method's conduction edges were within about 0.8 eV, as often high as low. MgO's was about 3 eV too low, and that of an oxide of Al and Ti 1.5 eV too high. So a change in the barrier for electrons between insulators was no better than predicting none.", "caveats": ["By our own rule, a cell is partly crystallised if its cations' strongest Bragg peak is over half a perfect crystal's. Glassy ones have 0.15 to 0.4 of it, and some lie between.", "The hybrid's gaps of these glasses can miss those of real films by about 2 eV either way. Silica's is 9.9 eV against a measured 8.9 (Afanas'ev and Stesmans, 2000), and MgO's barriers on GaN are 2.3 eV for holes and 0.1 for electrons, against a measured 1.2 and 2.8 (Supardan and colleagues, 2019)."], "quench_ps": 13.8, "partly_crystallised": false, "strongest_bragg_peak_of_the_cations": 0.179, "barriers_ev": {"electrons": -0.002, "holes": -0.521}, "r2scan_gap_at_one_k_point_ev": 0.063, "largest_force_left_ev_angstrom": 0.322, "structure_from_learned_potential": {"lattice_angstrom": [[9.228, 5.328, 0.0], [-9.228, 5.328, 0.0], [0.0, 0.0, 51.149]], "sites_fractional": [["Si", 0.0005, 0.5229, 0.5396], ["Si", 0.163, 0.8296, 0.53], ["Si", 0.0108, 0.0059, 0.5356], ["Si", 0.1692, 0.3389, 0.534], ["Si", 0.3353, 0.6643, 0.5372], ["Si", 0.3361, 0.1681, 0.5271], ["Si", 0.4962, 0.4952, 0.5364], ["Si", 0.6632, 0.8329, 0.5391], ["Si", 0.5003, 0.9972, 0.5389], ["Si", 0.6698, 0.3299, 0.5377], ["Si", 0.8279, 0.6711, 0.5367], ["Si", 0.836, 0.1676, 0.5362], ["C", 0.1701, 0.6677, 0.523], ["C", 0.3322, 0.9977, 0.5238], ["C", 0.1706, 0.1723, 0.5217], ["C", 0.3354, 0.5014, 0.5227], ["C", 0.4982, 0.8332, 0.5243], ["C", 0.5054, 0.3328, 0.5232], ["C", 0.6617, 0.6655, 0.5241], ["C", 0.8387, 0.0012, 0.5246], ["C", 0.6669, 0.1644, 0.5239], ["C", 0.8297, 0.5028, 0.5248], ["C", 0.999, 0.8337, 0.5229], ["C", 0.0, 0.3431, 0.5256], ["Si", 0.167, 0.6658, 0.4861], ["Si", 0.334, 0.9989, 0.4855], ["Si", 0.1664, 0.1682, 0.4851], ["Si", 0.3341, 0.501, 0.4864], ["Si", 0.5007, 0.8335, 0.4876], ["Si", 0.5024, 0.3346, 0.4859], ["Si", 0.6651, 0.6667, 0.4873], ["Si", 0.8333, 0.9996, 0.4874], ["Si", 0.6671, 0.1658, 0.4872], ["Si", 0.8325, 0.4997, 0.4875], ["Si", 0.9987, 0.8327, 0.4858], ["Si", 1.0, 0.336, 0.4875], ["C", 0.1667, 0.5, 0.4743], ["C", 0.3333, 0.8333, 0.4743], ["C", 0.1667, 1.0, 0.4743], ["C", 0.3333, 0.3333, 0.4743], ["C", 0.5, 0.6667, 0.4743], ["C", 0.5, 0.1667, 0.4743], ["C", 0.6667, 0.5, 0.4743], ["C", 0.8333, 0.8333, 0.4743], ["C", 0.6667, 1.0, 0.4743], ["C", 0.8333, 0.3333, 0.4743], ["C", 0.0, 0.6667, 0.4743], ["C", 0.0, 0.1667, 0.4743], ["Si", 0.1667, 0.5, 0.4373], ["Si", 0.3333, 0.8333, 0.4373], ["Si", 0.1667, 1.0, 0.4373], ["Si", 0.3333, 0.3333, 0.4373], ["Si", 0.5, 0.6667, 0.4373], ["Si", 0.5, 0.1667, 0.4373], ["Si", 0.6667, 0.5, 0.4373], ["Si", 0.8333, 0.8333, 0.4373], ["Si", 0.6667, 1.0, 0.4373], ["Si", 0.8333, 0.3333, 0.4373], ["Si", 0.0, 0.6667, 0.4373], ["Si", 0.0, 0.1667, 0.4373], ["C", 0.1667, 0.6667, 0.425], ["C", 0.3333, 0.0, 0.425], ["C", 0.1667, 0.1667, 0.425], ["C", 0.3333, 0.5, 0.425], ["C", 0.5, 0.8333, 0.425], ["C", 0.5, 0.3333, 0.425], ["C", 0.6667, 0.6667, 0.425], ["C", 0.8333, 0.0, 0.425], ["C", 0.6667, 0.1667, 0.425], ["C", 0.8333, 0.5, 0.425], ["C", 0.0, 0.8333, 0.425], ["C", 0.0, 0.3333, 0.425], ["Si", 0.1667, 0.6667, 0.3881], ["Si", 0.3333, 0.0, 0.3881], ["Si", 0.1667, 0.1667, 0.3881], ["Si", 0.3333, 0.5, 0.3881], ["Si", 0.5, 0.8333, 0.3881], ["Si", 0.5, 0.3333, 0.3881], ["Si", 0.6667, 0.6667, 0.3881], ["Si", 0.8333, 0.0, 0.3881], ["Si", 0.6667, 0.1667, 0.3881], ["Si", 0.8333, 0.5, 0.3881], ["Si", 0.0, 0.8333, 0.3881], ["Si", 0.0, 0.3333, 0.3881], ["C", 1.0, 0.5, 0.3759], ["C", 0.1667, 0.8333, 0.3759], ["C", 0.0, 0.0, 0.3759], ["C", 0.1667, 0.3333, 0.3759], ["C", 0.3333, 0.6667, 0.3759], ["C", 0.3333, 0.1667, 0.3759], ["C", 0.5, 0.5, 0.3759], ["C", 0.6667, 0.8333, 0.3759], ["C", 0.5, 1.0, 0.3759], ["C", 0.6667, 0.3333, 0.3759], ["C", 0.8333, 0.6667, 0.3759], ["C", 0.8333, 0.1667, 0.3759], ["Si", 1.0, 0.5, 0.3389], ["Si", 0.1667, 0.8333, 0.3389], ["Si", 0.0, 0.0, 0.3389], ["Si", 0.1667, 0.3333, 0.3389], ["Si", 0.3333, 0.6667, 0.3389], ["Si", 0.3333, 0.1667, 0.3389], ["Si", 0.5, 0.5, 0.3389], ["Si", 0.6667, 0.8333, 0.3389], ["Si", 0.5, 1.0, 0.3389], ["Si", 0.6667, 0.3333, 0.3389], ["Si", 0.8333, 0.6667, 0.3389], ["Si", 0.8333, 0.1667, 0.3389], ["C", 0.1667, 0.6667, 0.3265], ["C", 0.3333, 0.0, 0.3265], ["C", 0.1667, 0.1667, 0.3265], ["C", 0.3333, 0.5, 0.3265], ["C", 0.5, 0.8333, 0.3265], ["C", 0.5, 0.3333, 0.3265], ["C", 0.6667, 0.6667, 0.3265], ["C", 0.8333, 0.0, 0.3265], ["C", 0.6667, 0.1667, 0.3265], ["C", 0.8333, 0.5, 0.3265], ["C", 0.0, 0.8333, 0.3265], ["C", 0.0, 0.3333, 0.3265], ["H", 0.1667, 0.6667, 0.3056], ["H", 0.3333, 0.0, 0.3056], ["H", 0.1667, 0.1667, 0.3056], ["H", 0.3333, 0.5, 0.3056], ["H", 0.5, 0.8333, 0.3056], ["H", 0.5, 0.3333, 0.3056], ["H", 0.6667, 0.6667, 0.3056], ["H", 0.8333, 0.0, 0.3056], ["H", 0.6667, 0.1667, 0.3056], ["H", 0.8333, 0.5, 0.3056], ["H", 0.0, 0.8333, 0.3056], ["H", 0.0, 0.3333, 0.3056], ["Si", 0.998, 0.4995, 0.9978], ["Si", 0.1635, 0.8323, 0.9975], ["Si", 0.9996, 0.0011, 0.9997], ["Si", 0.163, 0.3316, 0.0003], ["Si", 0.3298, 0.6638, 0.9999], ["Si", 0.3344, 0.1682, 0.0002], ["Si", 0.4938, 0.4983, 0.9987], ["Si", 0.6632, 0.8318, 0.0079], ["Si", 0.4987, 0.0033, 0.9996], ["Si", 0.6659, 0.3347, 0.9981], ["Si", 0.829, 0.673, 0.998], ["Si", 0.8278, 0.1645, 0.9991], ["C", 0.1649, 0.667, 0.0111], ["C", 0.3304, 0.9984, 0.0118], ["C", 0.1662, 0.1667, 0.0121], ["C", 0.3304, 0.4992, 0.0126], ["C", 0.496, 0.8343, 0.0118], ["C", 0.5005, 0.3361, 0.0117], ["C", 0.6606, 0.6631, 0.0126], ["C", 0.8315, 0.9993, 0.0128], ["C", 0.6643, 0.1679, 0.012], ["C", 0.8315, 0.5032, 0.0103], ["C", 0.9988, 0.8339, 0.0115], ["C", 0.9957, 0.3314, 0.0117], ["Si", 0.1657, 0.6664, 0.0485], ["Si", 0.3324, 0.9996, 0.0488], ["Si", 0.167, 0.1666, 0.0491], ["Si", 0.3324, 0.4993, 0.0493], ["Si", 0.4984, 0.8337, 0.0499], ["Si", 0.5003, 0.3339, 0.0488], ["Si", 0.6659, 0.6648, 0.0499], ["Si", 0.834, 0.0007, 0.0501], ["Si", 0.6663, 0.1678, 0.0489], ["Si", 0.8332, 0.5006, 0.0481], ["Si", 0.0005, 0.8331, 0.0486], ["Si", 0.9991, 0.3335, 0.0487], ["C", 0.1667, 0.5, 0.0614], ["C", 0.3333, 0.8333, 0.0614], ["C", 0.1667, 1.0, 0.0614], ["C", 0.3333, 0.3333, 0.0614], ["C", 0.5, 0.6667, 0.0614], ["C", 0.5, 0.1667, 0.0614], ["C", 0.6667, 0.5, 0.0614], ["C", 0.8333, 0.8333, 0.0614], ["C", 0.6667, 1.0, 0.0614], ["C", 0.8333, 0.3333, 0.0614], ["C", 0.0, 0.6667, 0.0614], ["C", 0.0, 0.1667, 0.0614], ["Si", 0.1667, 0.5, 0.0985], ["Si", 0.3333, 0.8333, 0.0985], ["Si", 0.1667, 1.0, 0.0985], ["Si", 0.3333, 0.3333, 0.0985], ["Si", 0.5, 0.6667, 0.0985], ["Si", 0.5, 0.1667, 0.0985], ["Si", 0.6667, 0.5, 0.0985], ["Si", 0.8333, 0.8333, 0.0985], ["Si", 0.6667, 1.0, 0.0985], ["Si", 0.8333, 0.3333, 0.0985], ["Si", 0.0, 0.6667, 0.0985], ["Si", 0.0, 0.1667, 0.0985], ["C", 0.1667, 0.6667, 0.1108], ["C", 0.3333, 0.0, 0.1108], ["C", 0.1667, 0.1667, 0.1108], ["C", 0.3333, 0.5, 0.1108], ["C", 0.5, 0.8333, 0.1108], ["C", 0.5, 0.3333, 0.1108], ["C", 0.6667, 0.6667, 0.1108], ["C", 0.8333, 0.0, 0.1108], ["C", 0.6667, 0.1667, 0.1108], ["C", 0.8333, 0.5, 0.1108], ["C", 0.0, 0.8333, 0.1108], ["C", 0.0, 0.3333, 0.1108], ["Si", 0.1667, 0.6667, 0.1477], ["Si", 0.3333, 0.0, 0.1477], ["Si", 0.1667, 0.1667, 0.1477], ["Si", 0.3333, 0.5, 0.1477], ["Si", 0.5, 0.8333, 0.1477], ["Si", 0.5, 0.3333, 0.1477], ["Si", 0.6667, 0.6667, 0.1477], ["Si", 0.8333, 0.0, 0.1477], ["Si", 0.6667, 0.1667, 0.1477], ["Si", 0.8333, 0.5, 0.1477], ["Si", 0.0, 0.8333, 0.1477], ["Si", 0.0, 0.3333, 0.1477], ["C", 1.0, 0.5, 0.1599], ["C", 0.1667, 0.8333, 0.1599], ["C", 0.0, 0.0, 0.1599], ["C", 0.1667, 0.3333, 0.1599], ["C", 0.3333, 0.6667, 0.1599], ["C", 0.3333, 0.1667, 0.1599], ["C", 0.5, 0.5, 0.1599], ["C", 0.6667, 0.8333, 0.1599], ["C", 0.5, 1.0, 0.1599], ["C", 0.6667, 0.3333, 0.1599], ["C", 0.8333, 0.6667, 0.1599], ["C", 0.8333, 0.1667, 0.1599], ["Si", 1.0, 0.5, 0.1969], ["Si", 0.1667, 0.8333, 0.1969], ["Si", 0.0, 0.0, 0.1969], ["Si", 0.1667, 0.3333, 0.1969], ["Si", 0.3333, 0.6667, 0.1969], ["Si", 0.3333, 0.1667, 0.1969], ["Si", 0.5, 0.5, 0.1969], ["Si", 0.6667, 0.8333, 0.1969], ["Si", 0.5, 1.0, 0.1969], ["Si", 0.6667, 0.3333, 0.1969], ["Si", 0.8333, 0.6667, 0.1969], ["Si", 0.8333, 0.1667, 0.1969], ["C", 0.1667, 0.6667, 0.2092], ["C", 0.3333, 0.0, 0.2092], ["C", 0.1667, 0.1667, 0.2092], ["C", 0.3333, 0.5, 0.2092], ["C", 0.5, 0.8333, 0.2092], ["C", 0.5, 0.3333, 0.2092], ["C", 0.6667, 0.6667, 0.2092], ["C", 0.8333, 0.0, 0.2092], ["C", 0.6667, 0.1667, 0.2092], ["C", 0.8333, 0.5, 0.2092], ["C", 0.0, 0.8333, 0.2092], ["C", 0.0, 0.3333, 0.2092], ["H", 0.1667, 0.6667, 0.2302], ["H", 0.3333, 0.0, 0.2302], ["H", 0.1667, 0.1667, 0.2302], ["H", 0.3333, 0.5, 0.2302], ["H", 0.5, 0.8333, 0.2302], ["H", 0.5, 0.3333, 0.2302], ["H", 0.6667, 0.6667, 0.2302], ["H", 0.8333, 0.0, 0.2302], ["H", 0.6667, 0.1667, 0.2302], ["H", 0.8333, 0.5, 0.2302], ["H", 0.0, 0.8333, 0.2302], ["H", 0.0, 0.3333, 0.2302], ["O", 0.8031, 0.6016, 0.6175], ["N", 0.133, 0.5929, 0.7007], ["Al", 0.9129, 0.7581, 0.6375], ["Sr", 0.2914, 0.2209, 0.5871], ["O", 0.9169, 0.7006, 0.6695], ["Sr", 0.1472, 0.5314, 0.8817], ["O", 0.174, 0.3416, 0.9683], ["Sr", 0.9778, 0.51, 0.6621], ["O", 0.1016, 0.2864, 0.8687], ["O", 0.8586, 0.1666, 0.7127], ["Sr", 0.7502, 0.5281, 0.7129], ["Sr", 0.1373, 0.8342, 0.6951], ["N", 0.1924, 0.8275, 0.7428], ["O", 0.6676, 0.3118, 0.5696], ["O", 0.7922, 0.0745, 0.7793], ["O", 0.8172, 0.1433, 0.9681], ["Sr", 0.164, 0.0719, 0.648], ["N", 0.0166, 0.5823, 0.5711], ["O", 0.0624, 0.0283, 0.5654], ["Sr", 0.8612, 0.5866, 0.8004], ["O", 0.1357, 0.4921, 0.7544], ["N", 0.3238, 0.2161, 0.8482], ["O", 0.2694, 0.4856, 0.9216], ["O", 0.5546, 0.5833, 0.6953], ["N", 0.0305, 0.8685, 0.8988], ["Al", 0.2357, 0.3715, 0.6369], ["O", 0.3668, 0.563, 0.858], ["Sr", 0.8065, 0.0981, 0.6516], ["Sr", 0.5014, 0.5246, 0.8239], ["Sr", 0.7546, 0.8136, 0.6871], ["O", 0.0043, 0.0795, 0.8295], ["O", 0.3505, 0.1699, 0.9682], ["O", 0.4449, 0.1125, 0.9205], ["Al", 0.1695, 0.2433, 0.8404], ["Sr", 0.3255, 0.0996, 0.7367], ["Sr", 0.1564, 0.0224, 0.9388], ["O", 0.5553, 0.4501, 0.7797], ["Sr", 0.3563, 0.3905, 0.887], ["Sr", 0.5382, 0.2225, 0.8288], ["Sr", 0.9366, 0.0252, 0.8779], ["O", 0.1785, 0.2042, 0.7482], ["Sr", 0.8839, 0.9757, 0.5956], ["Sr", 0.3365, 0.8183, 0.9341], ["O", 0.2106, 0.3487, 0.8102], ["Al", 0.0039, 0.7822, 0.7502], ["Al", 0.4982, 0.1642, 0.953], ["O", 0.4276, 0.1372, 0.7833], ["N", 0.0708, 0.8279, 0.6143], ["Sr", 0.9282, 0.6258, 0.9372], ["Sr", 0.4988, 0.6151, 0.6005], ["Sr", 0.1125, 0.3405, 0.7112], ["Sr", 0.5096, 0.8246, 0.8588], ["Sr", 0.3826, 0.6686, 0.6764], ["Sr", 0.2262, 0.5831, 0.8167], ["Sr", 0.7685, 0.9161, 0.9475], ["Sr", 0.5298, 0.9579, 0.7841], ["Al", 0.1221, 0.6281, 0.7368], ["Sr", 0.3317, 0.4515, 0.7674], ["Sr", 0.2787, 0.9898, 0.8788], ["N", 0.4919, 0.0046, 0.5717], ["Al", 0.6689, 0.1511, 0.5831], ["O", 0.9996, 0.5417, 0.8349], ["O", 0.7276, 0.3245, 0.7921], ["O", 0.5994, 0.9174, 0.6739], ["Sr", 0.9176, 0.0254, 0.7456], ["O", 0.4963, 0.0067, 0.9672], ["O", 0.7562, 0.6627, 0.8347], ["O", 0.3424, 0.6604, 0.9678], ["N", 0.656, 0.8288, 0.5716], ["Sr", 0.9784, 0.3101, 0.9369], ["O", 0.8692, 0.9013, 0.6428], ["Al", 0.5797, 0.3045, 0.7723], ["O", 0.4702, 0.4549, 0.5669], ["O", 0.7239, 0.1818, 0.6156], ["Sr", 0.0642, 0.3995, 0.5918], ["O", 0.8378, 0.7044, 0.5675], ["O", 0.7085, 0.3477, 0.6729], ["O", 0.9005, 0.4509, 0.9022], ["O", 0.6092, 0.2772, 0.7385], ["O", 0.6519, 0.3168, 0.966], ["O", 0.9607, 0.8509, 0.7783], ["O", 0.3285, 0.0834, 0.6879], ["O", 0.0905, 0.2182, 0.6173], ["Sr", 0.8998, 0.6352, 0.8688], ["Sr", 0.8757, 0.2396, 0.8232], ["Sr", 0.6975, 0.1941, 0.8945], ["Sr", 0.2792, 0.7843, 0.6002], ["N", 0.649, 0.0952, 0.8482], ["O", 0.9204, 0.8196, 0.7229], ["O", 0.9925, 0.0107, 0.9685], ["O", 0.3187, 0.7949, 0.8868], ["O", 0.9303, 0.5858, 0.7491], ["Sr", 0.4434, 0.3439, 0.6776], ["Al", 0.9402, 0.6744, 0.5916], ["Al", 0.3225, 0.4959, 0.9539], ["O", 0.1618, 0.8315, 0.9653], ["O", 0.4794, 0.5031, 0.9669], ["O", 0.8342, 0.1715, 0.5683], ["O", 0.8106, 0.6934, 0.9673], ["N", 0.2487, 0.5493, 0.6292], ["Sr", 0.6107, 0.127, 0.6982], ["O", 0.8113, 0.0681, 0.9116], ["Sr", 0.7872, 0.8748, 0.8085], ["O", 0.1882, 0.3027, 0.6697], ["Sr", 0.8605, 0.3087, 0.7549], ["Sr", 0.6396, 0.3549, 0.6256], ["Sr", 0.1783, 0.09, 0.7953], ["N", 0.3924, 0.3382, 0.629], ["N", 0.4871, 0.738, 0.8045], ["O", 0.3189, 0.6379, 0.5682], ["O", 1.0, 0.4982, 0.9663]]}, "structure_after_r2scan": {"lattice_angstrom": [[9.228, 5.328, 0.0], [-9.228, 5.328, 0.0], [0.0, 0.0, 51.149]], "sites_fractional": [["Si", 0.0007, 0.5197, 0.5405], ["Si", 0.164, 0.8307, 0.5297], ["Si", 0.0096, 0.0091, 0.5359], ["Si", 0.1689, 0.3383, 0.528], ["Si", 0.334, 0.6633, 0.5372], ["Si", 0.3381, 0.1676, 0.5293], ["Si", 0.4934, 0.4898, 0.5365], ["Si", 0.659, 0.8302, 0.5411], ["Si", 0.4939, 0.9971, 0.5387], ["Si", 0.6696, 0.3304, 0.538], ["Si", 0.8293, 0.6711, 0.5373], ["Si", 0.8312, 0.1629, 0.5367], ["C", 0.1682, 0.6661, 0.5235], ["C", 0.3302, 0.9963, 0.5226], ["C", 0.1717, 0.1727, 0.5215], ["C", 0.3361, 0.5022, 0.5221], ["C", 0.497, 0.833, 0.5249], ["C", 0.5072, 0.3333, 0.5228], ["C", 0.6607, 0.6636, 0.5253], ["C", 0.836, 0.9995, 0.525], ["C", 0.6658, 0.1642, 0.524], ["C", 0.8318, 0.5031, 0.5253], ["C", 0.999, 0.836, 0.5235], ["C", 0.9997, 0.3399, 0.5266], ["Si", 0.167, 0.6663, 0.4864], ["Si", 0.3335, 0.999, 0.4855], ["Si", 0.1675, 0.1676, 0.4848], ["Si", 0.3353, 0.5018, 0.4856], ["Si", 0.5004, 0.8337, 0.488], ["Si", 0.5026, 0.3339, 0.4861], ["Si", 0.6652, 0.6659, 0.488], ["Si", 0.8322, 0.9985, 0.4878], ["Si", 0.6662, 0.1651, 0.4874], ["Si", 0.8327, 0.5001, 0.4879], ["Si", 0.9985, 0.833, 0.4862], ["Si", 0.999, 0.3349, 0.4868], ["C", 0.1667, 0.5, 0.4743], ["C", 0.3333, 0.8333, 0.4743], ["C", 0.1667, 1.0, 0.4743], ["C", 0.3333, 0.3333, 0.4743], ["C", 0.5, 0.6667, 0.4743], ["C", 0.5, 0.1667, 0.4743], ["C", 0.6667, 0.5, 0.4743], ["C", 0.8333, 0.8333, 0.4743], ["C", 0.6667, 1.0, 0.4743], ["C", 0.8333, 0.3333, 0.4743], ["C", 0.0, 0.6667, 0.4743], ["C", 0.0, 0.1667, 0.4743], ["Si", 0.1667, 0.5, 0.4373], ["Si", 0.3333, 0.8333, 0.4373], ["Si", 0.1667, 1.0, 0.4373], ["Si", 0.3333, 0.3333, 0.4373], ["Si", 0.5, 0.6667, 0.4373], ["Si", 0.5, 0.1667, 0.4373], ["Si", 0.6667, 0.5, 0.4373], ["Si", 0.8333, 0.8333, 0.4373], ["Si", 0.6667, 1.0, 0.4373], ["Si", 0.8333, 0.3333, 0.4373], ["Si", 0.0, 0.6667, 0.4373], ["Si", 0.0, 0.1667, 0.4373], ["C", 0.1667, 0.6667, 0.425], ["C", 0.3333, 0.0, 0.425], ["C", 0.1667, 0.1667, 0.425], ["C", 0.3333, 0.5, 0.425], ["C", 0.5, 0.8333, 0.425], ["C", 0.5, 0.3333, 0.425], ["C", 0.6667, 0.6667, 0.425], ["C", 0.8333, 0.0, 0.425], ["C", 0.6667, 0.1667, 0.425], ["C", 0.8333, 0.5, 0.425], ["C", 0.0, 0.8333, 0.425], ["C", 0.0, 0.3333, 0.425], ["Si", 0.1667, 0.6667, 0.3881], ["Si", 0.3333, 0.0, 0.3881], ["Si", 0.1667, 0.1667, 0.3881], ["Si", 0.3333, 0.5, 0.3881], ["Si", 0.5, 0.8333, 0.3881], ["Si", 0.5, 0.3333, 0.3881], ["Si", 0.6667, 0.6667, 0.3881], ["Si", 0.8333, 0.0, 0.3881], ["Si", 0.6667, 0.1667, 0.3881], ["Si", 0.8333, 0.5, 0.3881], ["Si", 0.0, 0.8333, 0.3881], ["Si", 0.0, 0.3333, 0.3881], ["C", 1.0, 0.5, 0.3759], ["C", 0.1667, 0.8333, 0.3759], ["C", 0.0, 0.0, 0.3759], ["C", 0.1667, 0.3333, 0.3759], ["C", 0.3333, 0.6667, 0.3759], ["C", 0.3333, 0.1667, 0.3759], ["C", 0.5, 0.5, 0.3759], ["C", 0.6667, 0.8333, 0.3759], ["C", 0.5, 1.0, 0.3759], ["C", 0.6667, 0.3333, 0.3759], ["C", 0.8333, 0.6667, 0.3759], ["C", 0.8333, 0.1667, 0.3759], ["Si", 1.0, 0.5, 0.3389], ["Si", 0.1667, 0.8333, 0.3389], ["Si", 0.0, 0.0, 0.3389], ["Si", 0.1667, 0.3333, 0.3389], ["Si", 0.3333, 0.6667, 0.3389], ["Si", 0.3333, 0.1667, 0.3389], ["Si", 0.5, 0.5, 0.3389], ["Si", 0.6667, 0.8333, 0.3389], ["Si", 0.5, 1.0, 0.3389], ["Si", 0.6667, 0.3333, 0.3389], ["Si", 0.8333, 0.6667, 0.3389], ["Si", 0.8333, 0.1667, 0.3389], ["C", 0.1667, 0.6667, 0.3265], ["C", 0.3333, 0.0, 0.3265], ["C", 0.1667, 0.1667, 0.3265], ["C", 0.3333, 0.5, 0.3265], ["C", 0.5, 0.8333, 0.3265], ["C", 0.5, 0.3333, 0.3265], ["C", 0.6667, 0.6667, 0.3265], ["C", 0.8333, 0.0, 0.3265], ["C", 0.6667, 0.1667, 0.3265], ["C", 0.8333, 0.5, 0.3265], ["C", 0.0, 0.8333, 0.3265], ["C", 0.0, 0.3333, 0.3265], ["H", 0.1667, 0.6667, 0.3056], ["H", 0.3333, 0.0, 0.3056], ["H", 0.1667, 0.1667, 0.3056], ["H", 0.3333, 0.5, 0.3056], ["H", 0.5, 0.8333, 0.3056], ["H", 0.5, 0.3333, 0.3056], ["H", 0.6667, 0.6667, 0.3056], ["H", 0.8333, 0.0, 0.3056], ["H", 0.6667, 0.1667, 0.3056], ["H", 0.8333, 0.5, 0.3056], ["H", 0.0, 0.8333, 0.3056], ["H", 0.0, 0.3333, 0.3056], ["Si", 0.9986, 0.4996, 0.998], ["Si", 0.1639, 0.832, 0.9979], ["Si", 0.9999, 0.0002, 0.9999], ["Si", 0.1636, 0.3314, 0.0006], ["Si", 0.3302, 0.6634, 0.0003], ["Si", 0.3347, 0.1675, 0.0003], ["Si", 0.4944, 0.4978, 0.9991], ["Si", 0.6642, 0.8313, 0.0088], ["Si", 0.499, 0.0026, 0.9998], ["Si", 0.6655, 0.3336, 0.9984], ["Si", 0.83, 0.6722, 0.9982], ["Si", 0.8286, 0.1656, 0.9994], ["C", 0.1655, 0.6668, 0.0114], ["C", 0.331, 0.9981, 0.012], ["C", 0.1667, 0.1663, 0.0122], ["C", 0.3308, 0.499, 0.0129], ["C", 0.497, 0.8339, 0.012], ["C", 0.5005, 0.3355, 0.0119], ["C", 0.6614, 0.663, 0.0128], ["C", 0.8318, 0.9995, 0.0129], ["C", 0.6646, 0.1674, 0.0123], ["C", 0.8316, 0.5023, 0.0104], ["C", 0.9992, 0.8334, 0.0117], ["C", 0.9966, 0.3317, 0.0118], ["Si", 0.1656, 0.6661, 0.0485], ["Si", 0.3325, 0.9997, 0.0488], ["Si", 0.1672, 0.1664, 0.049], ["Si", 0.3322, 0.4991, 0.0493], ["Si", 0.4985, 0.8336, 0.05], ["Si", 0.5001, 0.3338, 0.0487], ["Si", 0.6658, 0.6647, 0.05], ["Si", 0.834, 0.0006, 0.0501], ["Si", 0.6663, 0.1678, 0.0489], ["Si", 0.8333, 0.5004, 0.048], ["Si", 0.0007, 0.833, 0.0485], ["Si", 0.9991, 0.3336, 0.0487], ["C", 0.1667, 0.5, 0.0614], ["C", 0.3333, 0.8333, 0.0614], ["C", 0.1667, 1.0, 0.0614], ["C", 0.3333, 0.3333, 0.0614], ["C", 0.5, 0.6667, 0.0614], ["C", 0.5, 0.1667, 0.0614], ["C", 0.6667, 0.5, 0.0614], ["C", 0.8333, 0.8333, 0.0614], ["C", 0.6667, 1.0, 0.0614], ["C", 0.8333, 0.3333, 0.0614], ["C", 0.0, 0.6667, 0.0614], ["C", 0.0, 0.1667, 0.0614], ["Si", 0.1667, 0.5, 0.0985], ["Si", 0.3333, 0.8333, 0.0985], ["Si", 0.1667, 1.0, 0.0985], ["Si", 0.3333, 0.3333, 0.0985], ["Si", 0.5, 0.6667, 0.0985], ["Si", 0.5, 0.1667, 0.0985], ["Si", 0.6667, 0.5, 0.0985], ["Si", 0.8333, 0.8333, 0.0985], ["Si", 0.6667, 1.0, 0.0985], ["Si", 0.8333, 0.3333, 0.0985], ["Si", 0.0, 0.6667, 0.0985], ["Si", 0.0, 0.1667, 0.0985], ["C", 0.1667, 0.6667, 0.1108], ["C", 0.3333, 0.0, 0.1108], ["C", 0.1667, 0.1667, 0.1108], ["C", 0.3333, 0.5, 0.1108], ["C", 0.5, 0.8333, 0.1108], ["C", 0.5, 0.3333, 0.1108], ["C", 0.6667, 0.6667, 0.1108], ["C", 0.8333, 0.0, 0.1108], ["C", 0.6667, 0.1667, 0.1108], ["C", 0.8333, 0.5, 0.1108], ["C", 0.0, 0.8333, 0.1108], ["C", 0.0, 0.3333, 0.1108], ["Si", 0.1667, 0.6667, 0.1477], ["Si", 0.3333, 0.0, 0.1477], ["Si", 0.1667, 0.1667, 0.1477], ["Si", 0.3333, 0.5, 0.1477], ["Si", 0.5, 0.8333, 0.1477], ["Si", 0.5, 0.3333, 0.1477], ["Si", 0.6667, 0.6667, 0.1477], ["Si", 0.8333, 0.0, 0.1477], ["Si", 0.6667, 0.1667, 0.1477], ["Si", 0.8333, 0.5, 0.1477], ["Si", 0.0, 0.8333, 0.1477], ["Si", 0.0, 0.3333, 0.1477], ["C", 1.0, 0.5, 0.1599], ["C", 0.1667, 0.8333, 0.1599], ["C", 0.0, 0.0, 0.1599], ["C", 0.1667, 0.3333, 0.1599], ["C", 0.3333, 0.6667, 0.1599], ["C", 0.3333, 0.1667, 0.1599], ["C", 0.5, 0.5, 0.1599], ["C", 0.6667, 0.8333, 0.1599], ["C", 0.5, 1.0, 0.1599], ["C", 0.6667, 0.3333, 0.1599], ["C", 0.8333, 0.6667, 0.1599], ["C", 0.8333, 0.1667, 0.1599], ["Si", 1.0, 0.5, 0.1969], ["Si", 0.1667, 0.8333, 0.1969], ["Si", 0.0, 0.0, 0.1969], ["Si", 0.1667, 0.3333, 0.1969], ["Si", 0.3333, 0.6667, 0.1969], ["Si", 0.3333, 0.1667, 0.1969], ["Si", 0.5, 0.5, 0.1969], ["Si", 0.6667, 0.8333, 0.1969], ["Si", 0.5, 1.0, 0.1969], ["Si", 0.6667, 0.3333, 0.1969], ["Si", 0.8333, 0.6667, 0.1969], ["Si", 0.8333, 0.1667, 0.1969], ["C", 0.1667, 0.6667, 0.2092], ["C", 0.3333, 0.0, 0.2092], ["C", 0.1667, 0.1667, 0.2092], ["C", 0.3333, 0.5, 0.2092], ["C", 0.5, 0.8333, 0.2092], ["C", 0.5, 0.3333, 0.2092], ["C", 0.6667, 0.6667, 0.2092], ["C", 0.8333, 0.0, 0.2092], ["C", 0.6667, 0.1667, 0.2092], ["C", 0.8333, 0.5, 0.2092], ["C", 0.0, 0.8333, 0.2092], ["C", 0.0, 0.3333, 0.2092], ["H", 0.1667, 0.6667, 0.2302], ["H", 0.3333, 0.0, 0.2302], ["H", 0.1667, 0.1667, 0.2302], ["H", 0.3333, 0.5, 0.2302], ["H", 0.5, 0.8333, 0.2302], ["H", 0.5, 0.3333, 0.2302], ["H", 0.6667, 0.6667, 0.2302], ["H", 0.8333, 0.0, 0.2302], ["H", 0.6667, 0.1667, 0.2302], ["H", 0.8333, 0.5, 0.2302], ["H", 0.0, 0.8333, 0.2302], ["H", 0.0, 0.3333, 0.2302], ["O", 0.8109, 0.5852, 0.618], ["N", 0.1429, 0.5721, 0.7029], ["Al", 0.9208, 0.7389, 0.6382], ["Sr", 0.3159, 0.1952, 0.5869], ["O", 0.9318, 0.6803, 0.6697], ["Sr", 0.1608, 0.5247, 0.879], ["O", 0.1763, 0.3421, 0.9687], ["Sr", 0.9967, 0.4895, 0.6624], ["O", 0.1146, 0.2771, 0.87], ["O", 0.8717, 0.1525, 0.7171], ["Sr", 0.7696, 0.51, 0.7121], ["Sr", 0.1479, 0.8152, 0.696], ["N", 0.205, 0.8122, 0.7448], ["O", 0.6644, 0.3109, 0.5699], ["O", 0.8134, 0.0636, 0.7816], ["O", 0.8195, 0.1463, 0.9684], ["Sr", 0.1571, 0.0563, 0.6484], ["N", 0.0156, 0.5633, 0.5727], ["O", 0.065, 0.0493, 0.5657], ["Sr", 0.8571, 0.568, 0.8004], ["O", 0.159, 0.4882, 0.7584], ["N", 0.3408, 0.2145, 0.8499], ["O", 0.2717, 0.4856, 0.9224], ["O", 0.5691, 0.5615, 0.6961], ["N", 0.0364, 0.8642, 0.8997], ["Al", 0.2336, 0.3565, 0.6381], ["O", 0.3961, 0.5624, 0.8634], ["Sr", 0.7942, 0.0684, 0.6467], ["Sr", 0.5052, 0.5231, 0.8269], ["Sr", 0.7657, 0.7964, 0.6882], ["O", 0.0223, 0.0716, 0.8306], ["O", 0.3505, 0.1668, 0.9684], ["O", 0.448, 0.1115, 0.9207], ["Al", 0.1849, 0.2378, 0.8414], ["Sr", 0.3375, 0.0808, 0.7376], ["Sr", 0.1545, 0.0195, 0.9392], ["O", 0.5741, 0.4372, 0.783], ["Sr", 0.3639, 0.3795, 0.8903], ["Sr", 0.5544, 0.2264, 0.8301], ["Sr", 0.9407, 0.0174, 0.8784], ["O", 0.1897, 0.1837, 0.7507], ["Sr", 0.8802, 0.936, 0.5954], ["Sr", 0.3308, 0.8113, 0.9339], ["O", 0.226, 0.3514, 0.8124], ["Al", 0.0151, 0.7639, 0.7514], ["Al", 0.4983, 0.1609, 0.9532], ["O", 0.4381, 0.1265, 0.7846], ["N", 0.0739, 0.8173, 0.614], ["Sr", 0.9288, 0.6259, 0.9368], ["Sr", 0.4911, 0.605, 0.5992], ["Sr", 0.1251, 0.3262, 0.7134], ["Sr", 0.5074, 0.8204, 0.8579], ["Sr", 0.3918, 0.6426, 0.6772], ["Sr", 0.2231, 0.5824, 0.8074], ["Sr", 0.7659, 0.9201, 0.9483], ["Sr", 0.5561, 0.9662, 0.7873], ["Al", 0.1383, 0.6147, 0.7385], ["Sr", 0.3448, 0.4215, 0.769], ["Sr", 0.2846, 0.9897, 0.8793], ["N", 0.4741, 0.0137, 0.5711], ["Al", 0.6593, 0.1448, 0.5826], ["O", 0.0156, 0.5314, 0.8337], ["O", 0.7379, 0.3028, 0.7928], ["O", 0.6095, 0.8974, 0.6762], ["Sr", 0.928, 0.0055, 0.7472], ["O", 0.4961, 0.0037, 0.9675], ["O", 0.7663, 0.6489, 0.8358], ["O", 0.3446, 0.6607, 0.9682], ["N", 0.6497, 0.8254, 0.5734], ["Sr", 0.9854, 0.3131, 0.9368], ["O", 0.8705, 0.8764, 0.6439], ["Al", 0.5923, 0.29, 0.7733], ["O", 0.4459, 0.4356, 0.5663], ["O", 0.7027, 0.1645, 0.6156], ["Sr", 0.0631, 0.3779, 0.5917], ["O", 0.8461, 0.7016, 0.5685], ["O", 0.7253, 0.3287, 0.6739], ["O", 0.9079, 0.4489, 0.902], ["O", 0.6203, 0.2618, 0.7397], ["O", 0.6503, 0.3143, 0.9664], ["O", 0.9703, 0.8317, 0.7796], ["O", 0.3258, 0.0673, 0.6892], ["O", 0.0661, 0.2041, 0.6239], ["Sr", 0.9222, 0.6348, 0.8682], ["Sr", 0.894, 0.2354, 0.8245], ["Sr", 0.705, 0.1919, 0.8949], ["Sr", 0.2806, 0.774, 0.5998], ["N", 0.6637, 0.0956, 0.8494], ["O", 0.9328, 0.8008, 0.724], ["O", 0.9909, 0.0087, 0.9688], ["O", 0.3156, 0.789, 0.8867], ["O", 0.9434, 0.5683, 0.7508], ["Sr", 0.4468, 0.322, 0.6783], ["Al", 0.9435, 0.6598, 0.5917], ["Al", 0.3244, 0.4963, 0.9545], ["O", 0.1618, 0.8308, 0.9658], ["O", 0.4812, 0.5032, 0.9673], ["O", 0.8273, 0.168, 0.5687], ["O", 0.8109, 0.6911, 0.9677], ["N", 0.2524, 0.5359, 0.6296], ["Sr", 0.6346, 0.1115, 0.7002], ["O", 0.8221, 0.0702, 0.9125], ["Sr", 0.8023, 0.8655, 0.8107], ["O", 0.2154, 0.3151, 0.6725], ["Sr", 0.8781, 0.2972, 0.7566], ["Sr", 0.6437, 0.3441, 0.6278], ["Sr", 0.1871, 0.0656, 0.7968], ["N", 0.3807, 0.3074, 0.6291], ["N", 0.4973, 0.7421, 0.809], ["O", 0.3138, 0.6259, 0.5678], ["O", 0.0011, 0.499, 0.9665]]}, "definitions": "The barrier for holes is the channel's valence edge less the insulator's, and that for electrons is the insulator's conduction edge less the channel's. By our own rule, the glass's valence edge passes over one filled level for every 20 anions, which in oxides usually puts it 0.2 to 0.7 eV under the highest, and with nitrogen can put it further. Its conduction edge passes over up to as many empty levels that are spread over fewer than ten atoms.", "run_times": ["r²SCAN and HSE06 on the channel's crystal (8 atoms): 8 s on 16 vCPUs (Intel Xeon).", "melt, quench and vibrations of the glass with PET-MAD, 6 runs (110 atoms): 1,805 to 2,743 s each on 4 vCPUs (AMD EPYC).", "r²SCAN relaxation of the glass in the DFT code, 5 runs (110 atoms): 132 to 558 s each on 16 vCPUs (AMD EPYC, Intel Xeon).", "levels of the glass in the DFT code, once with HSE06 and twice with dielectric-dependent PBE0, 5 runs (110 atoms): 309 to 393 s each on 16 vCPUs (AMD EPYC).", "r²SCAN relaxation of the glass in the DFT code, with no result: 374 s on 16 vCPUs (Intel Xeon).", "melt and quench of the insulator on the channel with PET-MAD, 10 runs (279 atoms): 952 to 2,575 s each on 16 vCPUs (AMD EPYC).", "r²SCAN relaxation of the stack in the DFT code, 10 runs (375 atoms): 271 to 1,254 s each on 16 vCPUs (AMD EPYC, Intel Xeon)."]}